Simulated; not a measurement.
{"material": "amorphous C₅₈H₂₈Si₁₄ at 1.901 g/cm³", "family": "covalent amorphous films", "design": {"base": "C", "second": "H", "second_percent": 28, "third": "Si", "third_percent": 14, "fourth": null, "fourth_percent": 0, "packing": 74}, "nominal_atomic_percent": {"C": 58.0, "H": 28.0, "Si": 14.0}, "method": "One cell of this glass, which learned potentials quenched from the melt and DFT then relaxed. One cell's values scatter about the glass's. Springs hindered gas molecules from forming while it was hot, and where there is Si they also hinder any O from bonding to C or H. The density is an input. So fast a quench leaves far more dangling bonds than a real film has, and the composition may really crystallise or unmix. VASP then calculated the cells in r²SCAN+rVV10 at one k-point, without spin. A cell counts as relaxed if no force is over 0.15 eV/Å. A learned potential proposes how the ions follow a strain or a field, and directions in which it slides are pinned. That can leave one cell's modulus a fifth too high. The moduli are Voigt's averages, an upper bound. Neighbours are counted within 0.4 Å of the sum of their covalent radii but not across four-membered rings, and their means are over the atoms other than hydrogen. The mean bond length averages each kind of bond's median, and leaves out bonds to hydrogen. The formation energy is from the elements' crystals and molecules, whose runs had their own cutoff and k-meshes, with no correction. The electrons' responses are plain r²SCAN's. The spectrum is of independent electrons on a finer mesh, with the empty bands raised by HSE06's shift. The index is at 633 nm, from ε∞ in a finite field, with that spectrum's dispersion. A defect's absorption can pull a cell's index below √ε∞.", "check_against_measurements": {"summary": "Against measurements on deposited films, at their measured densities, this method's mean error, and its root-mean-square error in a change, were: Young's modulus 15% high and 31% (9 cases, and 4 with no value); index 31% high and 76% (10 cases, and 7 with no value); dielectric constant κ 4% low and 23% (13 cases, and 1 with no value). Over amorphous materials of all sorts, they were 1% high and 2% for 50 bond lengths, and 1% high and 13% for 53 coordination numbers. The index did no better than predicting no change. No formation energy or thermal conductivity was compared.", "properties": {"Young's modulus": {"bar": "missed, with an error in a change of 31%, against a bar of 22% and 143% for predicting no change", "least_change_taken_as_resolved": "37%"}, "dielectric constant κ": {"bar": "missed, with an error in a change of 23%, against a bar of 15% and 40% for predicting no change", "least_change_taken_as_resolved": "27%"}, "mean bond length": {"bar": "missed, with an error in a change of 2.7% among films, against a bar of 2% and 22% for predicting no change", "least_change_taken_as_resolved": "4%"}, "mean coordination number": {"bar": "missed, with an error in a change of 13% (15% among films), against a bar of 10% and 69% for predicting no change", "least_change_taken_as_resolved": "17%"}}, "failed": {"refractive index": "an error in a change of 76%, against a bar of 3.5% and 18% for predicting no change"}}, "atoms_in_the_cell": {"C": 71, "H": 34, "Si": 17}, "density_g_per_cm3": 1.901, "youngs_modulus_gpa": 132.159, "mean_coordination": 3.455, "mean_bond_length_angstrom": 1.682, "formation_energy_ev_per_atom": 0.222, "pressure_gpa": -1.724, "bulk_modulus_gpa": 80.928, "shear_modulus_gpa": 53.818, "failures": [], "structure_from_the_learned_potential": {"cubic_cell_side_angstrom": 10.603, "positions_angstrom": {"C": [[6.666, 6.879, 0.296], [10.269, 9.481, 4.751], [3.623, 9.296, 6.581], [8.05, 4.813, 3.631], [3.571, 4.356, 4.195], [2.864, 4.927, 0.577], [2.83, 1.998, 0.868], [3.06, 4.156, 7.633], [10.583, 0.877, 6.245], [3.036, 10.394, 2.369], [10.515, 5.023, 3.79], [6.64, 9.897, 2.251], [3.118, 7.268, 4.391], [4.32, 7.919, 6.762], [6.665, 3.908, 5.399], [10.46, 3.424, 6.237], [2.991, 0.48, 0.986], [7.23, 6.765, 2.599], [8.752, 8.369, 7.81], [3.03, 0.405, 4.839], [10.091, 9.189, 1.4], [0.044, 5.986, 2.908], [5.139, 2.89, 7.017], [9.476, 8.717, 3.705], [3.093, 8.968, 2.732], [5.351, 3.768, 5.957], [3.322, 5.128, 3.036], [3.282, 4.966, 6.494], [3.119, 8.679, 4.169], [10.079, 4.016, 10.569], [9.789, 7.416, 7.11], [1.851, 0.302, 8.604], [3.039, 2.839, 1.951], [0.746, 6.932, 0.65], [0.191, 7.017, 2.096], [6.281, 2.262, 7.569], [3.075, 2.184, 3.205], [6.819, 4.562, 4.187], [2.353, 4.648, 8.739], [8.521, 2.64, 1.419], [5.587, 7.812, 5.895], [9.156, 3.746, 5.516], [3.214, 9.67, 5.18], [8.378, 10.495, 10.57], [8.978, 3.926, 0.776], [7.086, 2.251, 0.903], [3.678, 2.724, 7.445], [2.606, 4.099, 10.08], [3.241, 6.622, 3.142], [8.109, 5.103, 1.063], [3.184, 3.002, 4.302], [7.24, 5.117, 9.265], [2.446, 2.622, 10.196], [8.6, 0.623, 4.51], [7.842, 3.399, 6.044], [9.238, 4.482, 4.319], [7.379, 5.722, 0.026], [10.205, 8.325, 2.447], [4.204, 4.575, 5.52], [4.791, 7.706, 8.213], [3.061, 4.318, 1.862], [1.22, 5.642, 8.587], [0.634, 2.131, 5.758], [2.995, 0.737, 3.444], [3.185, 7.626, 2.114], [9.846, 0.071, 5.234], [6.115, 8.79, 1.675], [7.571, 2.55, 7.15], [6.656, 7.459, 1.564], [7.9, 5.574, 2.378], [9.226, 10.37, 1.367]], "H": [[0.591, 2.132, 4.662], [8.382, 2.844, 2.485], [5.317, 8.919, 0.942], [7.19, 5.879, 8.487], [7.74, 0.622, 5.188], [8.743, 1.672, 4.258], [6.075, 6.845, 6.046], [0.244, 1.711, 2.558], [0.519, 4.286, 6.118], [5.932, 4.889, 3.661], [4.942, 6.638, 8.402], [0.59, 5.154, 7.824], [8.231, 8.924, 7.029], [6.334, 2.78, 1.496], [8.589, 0.907, 10.194], [5.772, 8.181, 8.313], [6.153, 7.379, 10.092], [9.41, 6.395, 7.19], [9.458, 6.389, 9.452], [4.304, 10.088, 6.937], [5.386, 7.937, 4.835], [6.978, 2.621, 10.48], [0.839, 4.65, 4.231], [8.396, 2.077, 7.67], [6.157, 1.562, 8.388], [7.098, 7.113, 3.612], [10.265, 3.316, 7.304], [6.3, 4.559, 9.207], [8.006, 7.758, 8.318], [8.043, 4.432, 9.02], [9.769, 7.648, 6.05], [6.292, 8.591, 6.205], [0.599, 9.05, 5.091], [9.025, 7.83, 4.159]], "Si": [[0.356, 2.403, 10.027], [0.077, 0.724, 8.106], [0.285, 8.587, 10.499], [9.372, 9.616, 9.101], [1.061, 7.279, 7.519], [0.025, 5.709, 10.03], [2.671, 6.851, 0.54], [3.214, 1.545, 8.837], [10.006, 1.448, 1.359], [8.295, 10.066, 3.048], [3.641, 8.385, 9.575], [2.231, 9.25, 7.867], [2.691, 2.037, 5.81], [4.52, 0.09, 10.281], [6.675, 0.412, 0.745], [1.948, 10.125, 10.311], [2.941, 6.743, 6.132]]}}, "structure_relaxed_by_dft": {"cubic_cell_side_angstrom": 10.603, "positions_angstrom": {"C": [[6.663, 6.855, 0.298], [10.258, 9.48, 4.747], [3.637, 9.304, 6.573], [8.074, 4.824, 3.649], [3.565, 4.359, 4.179], [2.863, 4.934, 0.559], [2.796, 1.996, 0.865], [3.102, 4.164, 7.631], [10.571, 0.853, 6.255], [3.03, 10.405, 2.359], [10.533, 5.105, 3.885], [6.635, 9.893, 2.224], [3.094, 7.274, 4.38], [4.321, 7.927, 6.745], [6.684, 3.898, 5.407], [10.479, 3.396, 6.26], [2.992, 0.485, 0.976], [7.235, 6.778, 2.607], [8.722, 8.337, 7.796], [3.045, 0.412, 4.829], [10.081, 9.2, 1.411], [0.07, 6.001, 2.926], [5.148, 2.867, 7.014], [9.465, 8.702, 3.708], [3.09, 8.974, 2.724], [5.364, 3.738, 5.943], [3.298, 5.135, 3.019], [3.292, 4.963, 6.464], [3.097, 8.684, 4.157], [10.119, 4.022, 0.027], [9.761, 7.385, 7.087], [1.819, 0.32, 8.58], [3.009, 2.848, 1.949], [0.741, 6.932, 0.642], [0.187, 7.017, 2.088], [6.293, 2.251, 7.58], [3.071, 2.19, 3.195], [6.84, 4.57, 4.197], [2.39, 4.661, 8.726], [8.528, 2.648, 1.451], [5.578, 7.806, 5.861], [9.176, 3.74, 5.538], [3.206, 9.681, 5.17], [8.392, 10.516, 10.564], [9.002, 3.935, 0.821], [7.1, 2.266, 0.921], [3.692, 2.721, 7.44], [2.6, 4.099, 10.072], [3.229, 6.624, 3.134], [8.121, 5.105, 1.083], [3.194, 3.008, 4.309], [7.25, 5.074, 9.28], [2.438, 2.624, 10.192], [8.561, 0.618, 4.527], [7.859, 3.391, 6.058], [9.268, 4.496, 4.347], [7.386, 5.698, 0.037], [10.189, 8.323, 2.442], [4.214, 4.551, 5.507], [4.812, 7.749, 8.182], [3.037, 4.324, 1.853], [1.233, 5.651, 8.574], [0.639, 2.116, 5.754], [2.994, 0.75, 3.426], [3.209, 7.635, 2.102], [9.82, 0.065, 5.227], [6.114, 8.784, 1.636], [7.589, 2.546, 7.17], [6.648, 7.449, 1.558], [7.923, 5.594, 2.394], [9.225, 10.396, 1.375]], "H": [[0.58, 2.125, 4.652], [8.384, 2.85, 2.519], [5.331, 8.91, 0.883], [7.271, 5.822, 8.483], [7.698, 0.614, 5.209], [8.701, 1.67, 4.259], [6.076, 6.841, 6.018], [0.247, 1.726, 2.616], [0.54, 4.265, 6.174], [5.957, 4.9, 3.66], [5.016, 6.693, 8.396], [0.596, 5.137, 7.828], [8.21, 8.909, 7.014], [6.338, 2.784, 1.521], [8.63, 0.911, 10.148], [5.764, 8.287, 8.304], [6.137, 7.341, 10.09], [9.392, 6.354, 7.179], [9.449, 6.349, 9.413], [4.33, 10.093, 6.923], [5.362, 7.916, 4.8], [6.989, 2.659, 10.501], [0.833, 4.872, 4.452], [8.418, 2.088, 7.704], [6.165, 1.553, 8.406], [7.101, 7.139, 3.618], [10.282, 3.266, 7.33], [6.281, 4.563, 9.206], [7.956, 7.717, 8.275], [8.024, 4.338, 9.072], [9.732, 7.604, 6.019], [6.284, 8.597, 6.151], [0.592, 9.058, 5.105], [9.021, 7.814, 4.175]], "Si": [[0.351, 2.406, 10.047], [0.042, 0.676, 8.067], [0.292, 8.602, 10.523], [9.343, 9.578, 9.099], [1.033, 7.288, 7.496], [0.031, 5.712, 10.023], [2.669, 6.86, 0.548], [3.197, 1.551, 8.827], [10.024, 1.467, 1.403], [8.28, 10.062, 3.055], [3.617, 8.381, 9.545], [2.187, 9.277, 7.811], [2.662, 2.022, 5.793], [4.506, 0.086, 10.304], [6.703, 0.423, 0.729], [2.006, 10.101, 10.248], [2.899, 6.743, 6.112]]}}, "run_times": ["melt and quenches on learned NEPs in LAMMPS, and an anneal on PET-MAD-S 1.6, 6 runs (121 to 122 atoms): 3,787 to 4,012 s each on 4 vCPUs (Intel Xeon).", "r²SCAN+rVV10 relaxation in VASP, 6 runs (121 to 122 atoms): 364 to 832 s each on 16 vCPUs (AMD EPYC, Intel Xeon).", "r²SCAN response to a field in VASP, with no result, 3 runs: 60 to 100 s each on 16 vCPUs (AMD EPYC).", "r²SCAN+rVV10 elastic constants in VASP, 6 runs (121 to 122 atoms): 551 to 1,011 s each on 16 vCPUs (AMD EPYC, Intel Xeon).", "HSE06 levels in VASP, 4 runs (121 to 122 atoms): 61 to 120 s each on 16 vCPUs (AMD EPYC, Intel Xeon).", "r²SCAN optical spectrum in VASP, 4 runs (121 to 122 atoms): 255 to 801 s each on 16 vCPUs (AMD EPYC, Intel Xeon).", "r²SCAN response to a field in VASP (121 atoms): 2,108 s on 16 vCPUs (AMD EPYC).", "a step, with no result: 7,237 s on 16 vCPUs (AMD EPYC).", "r²SCAN+rVV10 force constants in VASP (121 atoms): 781 s on 16 vCPUs (AMD EPYC)."]}